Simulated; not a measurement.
{"formula": "C6H14N8O4", "space_group": "P2_1/c", "property": "relaxed structure and formation energy", "method": {"name": "r²SCAN+rVV10", "program": "dft", "known_error": "On molecular and organic crystals with hydrogen in our tests, none with a Hubbard U, it put 14 formation energies 0.1 eV per atom below their measured enthalpies, and made volumes 5% too small, on average. Its competing phases and elements may have used any of our builds. Put on one zero, their energies agreed within 0.13 meV per atom in nine of ten, but about one magnetic run in fifty ended in another state."}, "notes": ["The hull is built from a list of measured and predicted phases of these elements, in the same method. Most of those were relaxed by a learned potential and then loosely by DFT, which in a few left the potential's cell as it was.", "The formation energy leaves out zero-point energy, which matters with so much hydrogen, and in our tests those of compounds rich in N–H bonds lay 0.06 to 0.19 eV per atom below their measured enthalpies.", "The cohesive energy is relative to free atoms, and not to free molecules.", "An organic compound can lie far above the hull and still keep, since its bonds change only over high barriers.", "The groups are judged by their atoms' distances, and leave out bonds to metals.", "A label such as C1 counts that element's sites, in the structure's order.", "The formation energy is relative to graphite, H₂ molecules, O₂ molecules and N₂ molecules.", "In a crystal of molecules, the gap in r²SCAN+rVV10 was typically 35 to 45% narrower than by G₀W₀ in our tests."], "caution": "Some of these results are doubtful; see the notes after them.", "values": {"formation_energy_eV_per_atom": -0.36, "energy_above_hull_meV_per_atom": 181, "cohesive_energy_eV_per_atom": 4.38, "band_gap_eV": 3.08, "gap_is_direct": false, "least_direct_gap_eV": 3.09, "density_g_per_cm3": 1.62, "volume_Å3_per_atom": 8.4, "magnetic_order": "none", "covalent_groups_of_non_metals_per_formula_unit": {"C4O4": 1, "CH7N4": 2}, "dimensions_of_bonding": 0, "is_polar": false, "nearest_neighbours_Å": {"H–N": 1.01, "C–O": 1.25, "C–N": 1.33}, "neighbours": {"C1 and C2": "1 O at 1.25 to 1.26 Å and 2 C at 1.47 Å", "C3": "3 N (2 at 1.33 and 1 at 1.34 Å)", "H1, H2, H3 and H4": "1 N at 1.02 to 1.03 Å, facing 1 O at 1.77 to 1.80 Å (N–H···O 162 to 170°)", "H5": "1 N at 1.02 Å, facing 1 O at 2.16 Å (N–H···O 144°)", "H6": "1 N at 1.01 Å, facing 1 N at 2.19 Å (N–H···N 137°)", "H7": "1 N at 1.02 Å, facing 1 N at 2.59 Å (N–H···N 128°)", "O1 and O2": "1 C at 1.25 to 1.26 Å", "N1 and N2": "2 H at 1.01 to 1.03 Å (118 to 119° apart) and 1 C at 1.33 Å", "N3": "1 H at 1.03 Å, 1 C at 1.34 Å and 1 N at 1.40 Å (C–N–N 119°)", "N4": "2 H at 1.02 Å (107° apart) and 1 N at 1.40 Å"}, "lowest_mixture_of_other_formulas": [{"formula": "NH4CH2O2N", "space_group": "Ibam", "share_of_atoms": 0.688, "formation_energy_eV_per_atom": -0.731, "structure_is_from": "the Materials Project"}, {"formula": "C3H6N6", "space_group": "P2_1/c", "share_of_atoms": 0.156, "formation_energy_eV_per_atom": -0.23}, {"formula": "C", "share_of_atoms": 0.094}, {"formula": "N2", "space_group": "P4_2/mnm", "share_of_atoms": 0.062, "formation_energy_eV_per_atom": -0.047, "structure_is_from": "the Materials Project"}], "energy_above_that_mixture_meV_per_atom": 181}, "structure": {"cell": {"a": 3.693, "b": 11.872, "c": 12.836, "beta": 107.19}, "sites": [["C", "4e", 0.042, 0.0769, 0.4665], ["C", "4e", 0.0561, 0.5417, 0.9356], ["C", "4e", 0.2642, 0.1158, 0.1556], ["H", "4e", 0.0233, 0.2651, 0.1758], ["H", "4e", 0.1327, 0.1745, 0.2903], ["H", "4e", 0.2106, 0.2158, 0.0205], ["H", "4e", 0.3035, 0.5093, 0.7693], ["H", "4e", 0.264, 0.1031, 0.8043], ["H", "4e", 0.3779, 0.0793, 0.0144], ["H", "4e", 0.3012, 0.6287, 0.6202], ["O", "4e", 0.0944, 0.1694, 0.4265], ["O", "4e", 0.1271, 0.9077, 0.358], ["N", "4e", 0.1427, 0.1921, 0.2129], ["N", "4e", 0.2694, 0.1372, 0.0547], ["N", "4e", 0.3839, 0.4838, 0.7026], ["N", "4e", 0.5034, 0.5675, 0.6427]], "relaxed_in": "r²SCAN+rVV10", "before_relaxation": {"source": "a measured one from the Crystallography Open Database", "space_group": "P2_1/c", "cell": {"a": 4.093, "b": 11.438, "c": 12.975, "beta": 107.66}, "sites": [["C", "4e", 0.0207, 0.0791, 0.4643], ["C", "4e", 0.0533, 0.543, 0.9377], ["C", "4e", 0.23, 0.1012, 0.1523], ["H", "4e", 0.0056, 0.244, 0.1736], ["H", "4e", 0.0799, 0.1573, 0.2699], ["H", "4e", 0.1888, 0.1996, 0.0288], ["H", "4e", 0.3003, 0.5226, 0.7513], ["H", "4e", 0.306, 0.104, 0.811], ["H", "4e", 0.346, 0.0782, 0.025], ["H", "4e", 0.3625, 0.643, 0.6295], ["O", "4e", 0.0463, 0.1749, 0.4206], ["O", "4e", 0.1184, 0.9041, 0.361], ["N", "4e", 0.0943, 0.1754, 0.2055], ["N", "4e", 0.2542, 0.1286, 0.0563], ["N", "4e", 0.3404, 0.5017, 0.6966], ["N", "4e", 0.4897, 0.5808, 0.6413]]}}, "measured": ["Measured at an unlisted temperature: a = 4.093 Å, b = 11.438 Å, c = 12.975 Å and β = 107.66° (Acta Crystallographica C, 1997; COD 2006423). The relaxed volume is 7.1% smaller. In the measured cell, the relaxed fractional coordinates put every atom but H within 0.28 Å of its measured place, and every H within 0.35 Å. A measured place of H is often rough, above all where it was found with X-rays, which hardly see H and put it too near the atom that it is bonded to."], "notes_on_the_results": {"notes": ["DFT reaches this structure both by itself and after a learned potential has taken the relaxation's first steps. No distortion of lower symmetry was looked for, except any that an order of spins or orbitals brings, so the crystal may be unstable against one.", "Its volume ends 7% smaller and its cell's a ends 10% shorter than in the measured structure from which it began. The calculation leaves out thermal and zero-point expansion.", "The strongest bonds, judged by their lengths, form separate CH₇N₄ and C₄O₄ groups, and the shortest contact between those is H–O at 1.77 Å. Between atoms other than H it is O–N at 2.77 Å.", "No other structure of this formula was found to lie lower.", "No moments survive from a start with parallel spins.", "The band gap is indirect, from the zone-boundary point k = (0.5, 0, −1) to Γ. The least direct gap lies at Γ. Here k is in the reciprocal axes of the conventional cell."]}, "run_times": {"relaxation_and_ground_state": ["The learned potential PET-MAD, first guess at the structure, which DFT may not use (64 atoms): 43 s on 4 vCPUs (AMD EPYC).", "r²SCAN+rVV10 single point, 2 runs (64 atoms, 20 k-points, spin-polarised): 10 to 17 s each on 16 vCPUs (AMD EPYC).", "r²SCAN+rVV10 relaxation, 5 runs (64 atoms): from 10 s (20 k-points, 2 steps) to 31 s (20 k-points, 15 steps) on 16 vCPUs, summing to 97 s.", "r²SCAN+rVV10 single point with band energies, 3 runs (64 atoms, 20 k-points): from 11 s (bands at 20 k-points) to 19 s (bands at 75 k-points) on 16 vCPUs (AMD EPYC), summing to 44 s.", "Together these used 48 vCPU-minutes."]}}